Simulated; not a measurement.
{"material": "amorphous SiO₂/largely crystalline HfO₂ with an oxide layer of 50% Pr and 50% Zr", "family": "dipole layers between amorphous silica and largely crystalline hafnia", "design": {"dopant": "Zr", "codopant": "Pr", "share": 50}, "added_cations_1e14_per_cm2": {"Pr": 3.63, "Zr": 3.63}, "method": "Learned potentials made this structure. NEP89 quenched the two films, and PET-MAD relaxed them, and then, with every mass set to 25 u, melted the middle of the stack at 5000 K, held it at 3200 K for 4.5 ps, cooled it to 1400 K in 9 ps and then to 100 K, and relaxed it. r²SCAN in our DFT code at 500 eV (PAW, Γ point, dipole correction) then relaxed it for up to 12 steps, towards 0.12 eV/Å. Atoms tagged 0 stayed where the potentials put them, and those tagged 2 moved as one body. The undoped stacks' and crystalline oxides' values were calculated beforehand in our DFT code, with the same PAW files. A threshold shift is the vacuum step of a blank, which is the same stack with a layer of HfO₂, less this stack's. The learned potential is poor for open 4f shells, so it melted La in place of Pr, and only the DFT relaxation tells the two apart. There Pr is trivalent, with its 4f electrons held in the core, so their levels are left out of the gap.", "check_against_measurements": "This method missed its check: for six elements, differences between mean shifts were 0.32 V off, where 0.25 was allowed and predicting no change gives 0.44. That supports a large change's direction, and not its size. The other quantities are unchecked. No measured shift was compared for Pr. No measured shift was compared for Zr.", "limits": "There is no silicon channel, gate metal or fixed charge, and the layer was put at the interface by hand. The potentials have no explicit long-range electrostatics. PET-MAD's energies favour large dipoles more than r²SCAN's do, so it probably exaggerates differences between layers. The slab's free faces can set its gap. The melt's height is fixed by an assumed volume for each oxide, which the added thickness mostly repeats.", "note": "This is one small glass. Its step scatters from glass to glass by 0.6 to 1.2 V, depending on the layer, so only the mean of many is a prediction. A state's shares are as our DFT code divides it among the atoms, and another division would give other shares.", "caution": "Some of these results are doubtful; see the notes after them.", "zero_of_the_shifts": "The blank only adds HfO₂ to HfO₂, which should shift nothing, yet its vacuum step lies 0.26 ± 0.05 V from that of the stack with no layer, for an unknown cause. So the zero of these shifts is unsure by about that much, and those from the blank were mostly more negative than the measured ones.", "threshold_shift_of_all_cells_V": {"mean": -0.477, "standard_error": 0.066, "cells": 127, "mean_from_the_stack_with_no_layer": -0.214}, "r2SCAN": {"vacuum_step_hafnia_less_silica_eV": -2.102, "slab_gap_eV": 4.195, "highest_filled_state_shares": {"Si": 0.02, "O": 0.94, "Hf": 0.01, "Pr": 0.01, "Zr": 0.01}, "lowest_empty_state_shares": {"Si": 0.0, "O": 0.39, "Hf": 0.6, "Pr": 0.0, "Zr": 0.0}, "threshold_shift_V": -0.203, "largest_force_left_eV_per_angstrom": 0.235, "dopants": {"Pr": {"effective_coordination_number": 6.27, "oxygen_bond_angstrom": 2.462, "share_of_its_oxygens_on_Si": 0.46, "share_of_its_oxygens_on_Hf": 0.65}, "Zr": {"effective_coordination_number": 4.79, "oxygen_bond_angstrom": 2.048, "share_of_its_oxygens_on_Si": 0.8, "share_of_its_oxygens_on_Hf": 0.2}}, "Si_O_Si_bridges": 37, "oxygens_on_one_Si": 22, "O_O_bonds": 0}, "structure_from_the_learned_potentials": {"cell_angstrom": [10.5, 10.5, 29.0], "elements": "Si O Si Si Si O O Si O O Si O O O O O Si O Si O O O O Si O Si Si O O O O Si O O O Si Si Si O O O Si Si Si Si O Si O O O O O O Si O O Si O O O O O O O O O Si O O Si O O Hf Hf O O O O Hf O Hf O O O O O O O Hf O O O O Hf Hf O O O Hf Hf O O Hf Hf O O O Hf O O O O O O O Hf Hf O Hf O O O O O O O O Hf O Hf O Hf Hf O O Hf O Hf O Hf O Hf Hf O Pr O O Pr Zr O O O O Zr Pr O O O O O O O Zr O Zr Pr", "tags": "0001010000011000011101010110001101000011101101101010110000110100111010112122212111221112112122221221222122112211222122111122111212112112212211111111111111111111111111", "positions_angstrom": [[4.517, 4.554, 6.002], [3.075, 4.313, 6.695], [4.161, 9.939, 6.019], [6.426, 2.297, 12.951], [8.043, 7.101, 6.085], [7.588, 2.666, 11.867], [4.951, 3.144, 5.346], [3.866, 0.668, 8.5], [1.1, 3.578, 8.362], [8.564, 9.489, 8.451], [5.426, 1.963, 6.363], [1.43, 9.123, 12.123], [9.981, 0.342, 10.529], [9.339, 2.092, 8.09], [1.422, 2.11, 6.255], [8.844, 5.83, 5.488], [1.598, 0.598, 6.836], [4.978, 2.089, 12.23], [3.999, 0.934, 11.61], [7.777, 9.519, 10.999], [9.036, 8.365, 6.147], [4.297, 5.457, 11.289], [6.899, 2.22, 6.928], [9.489, 8.352, 13.936], [2.257, 0.732, 8.314], [5.788, 6.053, 11.004], [9.081, 9.55, 10.022], [7.51, 6.721, 7.582], [4.508, 1.939, 7.716], [8.569, 0.456, 6.194], [3.163, 6.787, 13.207], [1.706, 5.679, 16.114], [5.689, 4.797, 7.109], [1.69, 6.715, 11.062], [2.621, 10.382, 5.8], [6.006, 6.187, 7.881], [9.541, 4.578, 6.204], [8.461, 1.982, 6.709], [5.98, 7.428, 11.841], [7.098, 5.084, 11.181], [10.123, 8.289, 10.27], [9.264, 9.726, 6.983], [6.062, 3.499, 15.654], [2.854, 5.873, 11.942], [1.624, 3.633, 6.809], [10.084, 7.424, 12.723], [0.601, 7.841, 11.496], [5.227, 0.574, 5.548], [7.778, 8.271, 14.002], [0.638, 4.596, 5.945], [6.044, 4.649, 16.828], [5.017, 7.252, 7.16], [2.286, 7.163, 15.787], [6.646, 8.352, 15.26], [9.304, 4.631, 7.837], [4.519, 5.859, 5.011], [5.155, 7.275, 5.534], [0.322, 10.137, 7.028], [6.888, 0.916, 13.689], [4.288, 0.769, 10.026], [6.736, 7.377, 5.15], [9.738, 9.944, 13.529], [4.384, 8.617, 5.113], [4.37, 9.854, 7.659], [0.082, 2.064, 13.471], [9.433, 3.68, 10.233], [8.326, 4.047, 11.42], [8.979, 3.137, 5.687], [2.072, 4.473, 12.24], [10.008, 3.449, 8.722], [4.532, 10.01, 12.215], [9.273, 4.585, 12.611], [3.747, 2.818, 22.469], [1.762, 6.396, 19.824], [8.99, 1.407, 21.983], [3.749, 1.446, 23.943], [2.0, 3.936, 22.166], [3.706, 0.13, 20.21], [0.248, 2.821, 22.464], [7.024, 5.226, 19.727], [5.478, 1.228, 19.911], [0.163, 5.122, 20.006], [5.495, 1.407, 21.983], [3.745, 6.706, 23.914], [3.19, 4.998, 16.405], [0.276, 7.674, 20.168], [7.31, 2.572, 20.275], [2.002, 9.192, 22.155], [5.479, 6.508, 19.921], [0.857, 4.961, 14.964], [7.247, 4.266, 23.987], [8.932, 4.928, 18.152], [3.744, 4.264, 23.989], [0.25, 8.076, 22.435], [5.495, 5.414, 23.553], [8.996, 3.933, 22.172], [2.874, 0.513, 15.108], [3.753, 9.502, 23.973], [9.0, 0.151, 23.561], [1.712, 0.993, 16.606], [5.495, 3.934, 22.177], [0.249, 4.266, 23.982], [7.25, 8.072, 22.439], [3.909, 3.604, 17.79], [0.246, 6.706, 23.907], [5.493, 6.661, 21.961], [2.099, 3.533, 18.813], [8.891, 6.299, 19.741], [5.504, 9.19, 22.158], [2.0, 6.666, 21.957], [7.234, 2.514, 16.265], [5.581, 2.614, 18.426], [7.244, 1.448, 23.944], [0.252, 9.503, 23.973], [0.249, 1.447, 23.934], [8.868, 1.171, 19.867], [3.751, 8.073, 22.436], [7.244, 6.706, 23.915], [7.332, 3.679, 18.333], [3.739, 7.758, 20.375], [0.263, 2.18, 20.129], [5.463, 10.314, 18.365], [8.991, 6.662, 21.958], [7.254, 9.503, 23.978], [7.204, 7.78, 20.322], [4.137, 5.459, 18.82], [5.436, 7.766, 18.369], [1.999, 5.414, 23.546], [0.576, 2.626, 16.634], [7.245, 2.82, 22.47], [1.749, 10.343, 18.454], [7.289, 9.106, 18.644], [8.997, 5.414, 23.548], [2.397, 7.59, 18.33], [9.064, 10.142, 18.588], [5.502, 0.152, 23.562], [2.003, 1.409, 21.981], [0.112, 3.754, 18.336], [9.0, 9.191, 22.156], [2.003, 0.152, 23.559], [3.88, 8.961, 16.689], [2.261, 1.586, 19.775], [3.606, 9.211, 18.771], [8.936, 2.409, 18.282], [9.042, 1.216, 15.253], [7.162, 0.023, 20.172], [5.834, 7.042, 15.688], [3.039, 8.787, 14.099], [4.21, 6.865, 16.875], [5.747, 6.299, 9.427], [4.595, 2.825, 15.858], [10.016, 7.877, 15.334], [2.43, 1.17, 11.896], [0.545, 0.488, 12.18], [0.143, 8.485, 17.459], [0.114, 10.432, 16.153], [6.348, 3.556, 14.04], [3.295, 1.619, 17.802], [7.196, 9.326, 16.44], [0.9, 5.62, 17.532], [8.634, 7.568, 18.257], [3.879, 2.654, 20.391], [0.513, 4.028, 13.306], [5.522, 9.189, 14.398], [6.41, 9.248, 12.42], [5.112, 0.531, 16.1]]}, "structure_after_r2SCAN": {"cell_angstrom": [10.5, 10.5, 29.0], "elements": "Si O Si Si Si O O Si O O Si O O O O O Si O Si O O O O Si O Si Si O O O O Si O O O Si Si Si O O O Si Si Si Si O Si O O O O O O Si O O Si O O O O O O O O O Si O O Si O O Hf Hf O O O O Hf O Hf O O O O O O O Hf O O O O Hf Hf O O O Hf Hf O O Hf Hf O O O Hf O O O O O O O Hf Hf O Hf O O O O O O O O Hf O Hf O Hf Hf O O Hf O Hf O Hf O Hf Hf O Pr O O Pr Zr O O O O Zr Pr O O O O O O O Zr O Zr Pr", "tags": "0001010000011000011101010110001101000011101101101010110000110100111010112122212111221112112122221221222122112211222122111122111212112112212211111111111111111111111111", "positions_angstrom": [[4.517, 4.554, 6.002], [3.075, 4.313, 6.695], [4.161, 9.939, 6.019], [6.632, 1.634, 12.768], [8.043, 7.101, 6.085], [7.606, 2.187, 11.588], [4.951, 3.144, 5.346], [3.866, 0.668, 8.5], [1.1, 3.578, 8.362], [8.564, 9.489, 8.451], [5.426, 1.963, 6.363], [1.687, 8.392, 11.781], [10.115, -0.175, 10.543], [9.339, 2.092, 8.09], [1.422, 2.11, 6.255], [8.844, 5.83, 5.488], [1.598, 0.598, 6.836], [5.08, 1.549, 12.302], [4.134, 0.432, 11.604], [7.972, 8.78, 10.856], [9.036, 8.365, 6.147], [4.269, 4.803, 10.944], [6.899, 2.22, 6.928], [9.798, 7.438, 13.62], [2.257, 0.732, 8.314], [5.701, 5.593, 10.946], [9.239, 9.103, 9.893], [7.51, 6.721, 7.582], [4.508, 1.939, 7.716], [8.569, 0.456, 6.194], [2.808, 5.806, 12.843], [2.205, 4.467, 15.877], [5.689, 4.797, 7.109], [1.769, 6.049, 10.486], [2.621, 10.382, 5.8], [6.006, 6.187, 7.881], [9.541, 4.578, 6.204], [8.461, 1.982, 6.709], [5.666, 6.873, 11.959], [7.058, 4.7, 11.213], [10.315, 7.845, 9.889], [9.264, 9.726, 6.983], [6.443, 2.495, 15.525], [2.725, 5.065, 11.446], [1.624, 3.633, 6.809], [10.282, 6.693, 12.244], [0.788, 7.209, 11.056], [5.227, 0.574, 5.548], [8.098, 7.371, 13.622], [0.638, 4.596, 5.945], [6.323, 3.569, 16.782], [5.017, 7.252, 7.16], [2.757, 5.954, 15.496], [7.03, 7.321, 14.886], [9.304, 4.631, 7.837], [4.519, 5.859, 5.011], [5.155, 7.275, 5.534], [0.322, 10.137, 7.028], [7.105, 0.145, 13.271], [4.319, 0.624, 10.011], [6.736, 7.377, 5.15], [10.052, 9.076, 13.422], [4.384, 8.617, 5.113], [4.37, 9.854, 7.659], [0.148, 1.303, 13.357], [9.452, 3.59, 10.237], [8.297, 3.663, 11.422], [8.979, 3.137, 5.687], [1.884, 3.675, 11.618], [10.008, 3.449, 8.722], [4.755, 9.457, 11.985], [9.246, 3.932, 12.719], [4.273, 1.456, 22.159], [2.307, 4.992, 19.479], [9.517, 0.045, 21.674], [4.276, 0.084, 23.634], [2.526, 2.574, 21.857], [4.202, -1.19, 19.952], [0.775, 1.46, 22.155], [7.526, 3.908, 19.486], [5.98, -0.134, 19.623], [0.678, 3.766, 19.728], [6.022, 0.046, 21.673], [4.271, 5.344, 23.604], [3.678, 3.816, 16.268], [0.766, 6.304, 19.85], [7.841, 1.235, 19.974], [2.528, 7.831, 21.845], [5.951, 5.16, 19.613], [1.337, 3.764, 14.731], [7.774, 2.904, 23.678], [9.419, 3.592, 17.894], [4.27, 2.902, 23.68], [0.777, 6.714, 22.126], [6.022, 4.052, 23.243], [9.522, 2.571, 21.863], [3.345, -0.705, 14.849], [4.28, 8.14, 23.664], [9.527, -1.21, 23.251], [2.21, -0.269, 16.346], [6.022, 2.572, 21.867], [0.776, 2.904, 23.672], [7.777, 6.711, 22.13], [4.394, 2.354, 17.669], [0.773, 5.344, 23.597], [6.019, 5.299, 21.651], [2.541, 2.169, 18.528], [9.436, 5.017, 19.441], [6.031, 7.829, 21.848], [2.526, 5.304, 21.647], [7.706, 1.571, 16.033], [6.097, 1.243, 18.117], [7.771, 0.086, 23.635], [0.778, 8.142, 23.664], [0.776, 0.085, 23.624], [9.383, -0.191, 19.554], [4.278, 6.712, 22.127], [7.771, 5.344, 23.606], [7.815, 2.373, 18.134], [4.33, 6.508, 20.075], [0.743, 0.838, 19.833], [5.944, 8.942, 18.135], [9.518, 5.3, 21.648], [7.78, 8.141, 23.669], [7.722, 6.455, 20.002], [4.409, 4.059, 18.934], [5.933, 6.351, 17.999], [2.525, 4.052, 23.236], [1.045, 1.366, 16.332], [7.771, 1.458, 22.16], [2.239, 9.051, 18.202], [7.8, 7.76, 18.333], [9.524, 4.052, 23.238], [2.886, 6.296, 18.048], [9.59, 8.775, 18.302], [6.029, -1.21, 23.252], [2.53, 0.048, 21.672], [0.58, 2.438, 18.077], [9.526, 7.829, 21.846], [2.529, -1.21, 23.249], [4.35, 7.752, 16.419], [2.749, 0.228, 19.5], [4.075, 7.901, 18.502], [9.408, 1.039, 17.927], [9.594, 0.268, 15.242], [7.685, -1.311, 19.864], [6.222, 5.951, 15.135], [3.537, 7.746, 13.578], [4.72, 5.712, 16.442], [5.83, 6.165, 9.452], [5.051, 1.684, 15.688], [10.349, 6.79, 14.94], [2.585, 0.546, 12.013], [0.762, -0.265, 12.116], [0.64, 7.197, 17.116], [0.611, 9.214, 15.943], [6.698, 2.78, 13.958], [3.804, 0.322, 17.546], [7.602, 8.136, 16.169], [1.379, 4.364, 17.297], [9.143, 6.235, 17.912], [4.394, 1.324, 20.058], [0.578, 3.262, 13.028], [5.9, 8.325, 14.215], [6.63, 8.699, 12.264], [5.55, -0.598, 15.973]]}, "notes_on_the_results": {"known_limit": "Where our DFT code holds a lanthanide's 4f shell in the core, it uses pslibrary's PAW files with an added f projector. That projector was set by agreement with VASP, so a repeat in VASP isn't wholly independent. "}, "run_times": ["melt and quench of 2 cells with the learned potential PET-MAD, 64 runs (166 atoms): 2,256 to 5,454 s each on 4 vCPUs (AMD EPYC, Intel Xeon).", "r²SCAN relaxation in our DFT code, 128 runs (166 atoms): 138 to 1,035 s each on 16 vCPUs (AMD EPYC, Intel Xeon).", "HSE06 single point in our DFT code, 4 runs (166 atoms): 427 to 1,024 s each on 16 vCPUs (AMD EPYC, Intel Xeon)."]}